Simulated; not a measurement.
{"formula": "SrCu2GaS4", "space_group": "I-42m", "property": "magnetic ground state among collinear orders", "method": {"name": "r²SCAN", "program": "dft", "known_error": "On metals with no moment on V to Ni or in an f shell in our tests, it told rightly whether a magnet has a net moment or is an antiferromagnet in 4 of 7, gave moments to 7 of 18 that have no magnetic order, and made weak magnets' moments several times too large. Its competing phases and elements may have used any of our builds. Put on one zero, their energies agreed within 0.13 meV per atom in nine of ten, but about one magnetic run in fifty ended in another state."}, "notes": ["The moments are spins alone, and a site's is that within a sphere whose radius is about 0.4 of its atom's shortest bond."], "caution": "Some of these results are doubtful; see the notes after them.", "structure": {"cell": {"a": 6.376, "c": 7.788}, "sites": [["Sr", "2a", 0, 0, 0], ["Cu", "4d", 0, 0.5, 0.25], ["Ga", "2b", 0, 0, 0.5], ["S", "8i", 0.2035, 0.2035, 0.3276]], "relaxed_in": "r²SCAN", "starting_structure": "a calculated one from the Alexandria database"}, "values": {"magnetic_order": "antiferromagnetic", "kind_of_order_is_decided_in_this_method": false, "net_moment_μB_per_formula_unit": 0.0, "site_moments_μB": {"Cu": [0.18, -0.18], "S": [0.05, -0.05]}, "list_of_orders": [{"order": "parallel spins (0.1 μB on Cu)", "energy_meV_per_magnetic_atom": 0}, {"order": "the ground state's order (spins opposed in all of the Cu–Cu pairs at 3.89 Å)", "energy_meV_per_magnetic_atom": 1.8}, {"order": "no moments", "energy_meV_per_magnetic_atom": 4.4}]}, "ground_state": {"method": "r²SCAN", "program": "dft", "energy_above_hull_meV_per_atom": 63}, "notes_on_the_results": {"notes": ["By their coarse meshes of k-points, the list's energies can be several meV off.", "The magnetic order is undecided, since the lowest states are too close to rank with confidence. One of them has a net moment of 0.5 μB per formula unit, and the values are for another. Spins are opposed in all of the Cu–Cu pairs at 3.89 Å and in none at 4.51 Å. The spins form alternating (001) layers, 3.9 Å apart. The pairs that S bridges at over 140° are Cu–S–Cu at 4.51 Å (144°), all parallel. Only some starts reach its moments, and DFT often gives such a metal moments that the real one lacks, so this one's may not be real.", "This is the lowest state found from nine collinear starts. The list's distances and energies, per Cu, are from rougher runs with fewer k-points, on the structure relaxed from parallel spins. With the full k-points, and relaxed only where that promised a gain, this state lies 3.6 meV per Cu below parallel spins. Relaxing this order promised next to no gain, so its structure is the one to which the parallel start relaxed."]}}